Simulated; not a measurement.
{"formula": "BaTaSbO6", "space_group": "P-31c", "property": "phonon spectrum", "method": {"name": "harmonic phonons by finite displacements in r²SCAN", "program": "The DFT code for the forces and phonopy 4.13 for the interpolation, with our own scripts for the force constants and sums", "known_error": "In our tests of r²SCAN on insulators without moments, the highest optical frequency at Γ, without any longitudinal shift, was typically 1.3% from the measured one (91 crystals) and the entropy at 298 K 1.2% (62), with nine in ten within about 6 and 4%, but one soft polar mode was 30% too low."}, "notes": ["The force constants are from frozen waves at 4 distinct wavevectors, on a superlattice that is at least 10 Å across.", "The LO–TO splitting is from Born charges and ε∞ found by perturbation theory with r²SCAN.", "The sums over the modes are given whether or not the crystal survives to each temperature, and leave out anharmonicity and thermal expansion.", "An instability between the calculated wavevectors could be missed, as could a weak one to a uniform strain.", "The Debye temperature is that of a Debye spectrum with the same mean frequency, and can lie far from the usual one, which rests on the sound waves.", "The dispersion's lines are in the reciprocal axes of the conventional cell, and run from Γ up to the wave that doubles the primitive cell. A point with * is interpolated, which is least sure for the lowest branches, and can make a real mode imaginary. At ζ = 0 the longitudinal modes have their shift for that direction.", "The values leave out spin–orbit coupling.", "The remaining notes are on the crystal's structure and ground state.", "In a wide-gap oxide of Ti, V, Nb, Ta, Mo or W, the gap in r²SCAN is typically 0 to 15% below the measured edge of absorption, by our tests."], "values": {"has_imaginary_modes": false, "highest_frequency_cm-1": 742, "optical_frequencies_at_gamma_cm-1": [51, 51, 74, 74, 75, 88, 88, 94, 107, 109, 140, 173, 173, 186, 186, 229, 240, 246, 257, 257, 259, 259, 263, 308, 308, 313, 313, 458, 458, 466, 466, 492, 492, 503, 503, 536, 536, 539, 539, 544, 570, 573, 631, 631, 638, 638, 655, 655, 664, 734, 735], "frequencies_at_zone_boundary_cm-1": {"M": [24, 45, 49, 63, 73, 77, 83, 89, 97, 108, 112, 122, 165, 173, 175, 176, 186, 192, 225, 226, 231, 239, 241, 241, 267, 270, 301, 305, 351, 357, 470, 472, 492, 497, 499, 501, 504, 513, 535, 541, 544, 549, 591, 592, 613, 615, 635, 636, 650, 652, 672, 675, 738, 740], "A": [32, 32, 32, 32, 53, 53, 83, 83, 83, 83, 104, 104, 144, 144, 180, 180, 180, 180, 234, 234, 257, 257, 258, 258, 258, 258, 311, 311, 311, 311, 462, 462, 462, 462, 497, 497, 497, 497, 538, 538, 538, 538, 571, 571, 634, 634, 634, 634, 655, 655, 664, 664, 735, 735], "L": [44, 44, 52, 52, 69, 69, 90, 90, 103, 103, 117, 117, 170, 170, 174, 174, 190, 190, 226, 226, 234, 234, 241, 241, 268, 268, 303, 303, 354, 354, 471, 471, 495, 495, 500, 500, 513, 513, 538, 538, 541, 541, 591, 591, 616, 616, 636, 636, 651, 651, 673, 673, 738, 738]}, "dispersion_cm-1": {"(ζ, 0, 0)": {"ζ = 0": [0, 0, 0, 51, 51, 74, 74, 75, 88, 94, 98, 107, 109, 140, 173, 173, 186, 186, 229, 240, 246, 257, 259, 259, 263, 270, 308, 313, 313, 343, 458, 466, 466, 492, 492, 503, 503, 518, 536, 539, 539, 544, 570, 573, 628, 631, 638, 638, 655, 655, 664, 690, 734, 736], "ζ = 1/4*": [25, 42, 46, 63, 73, 73, 82, 85, 92, 101, 108, 111, 111, 132, 177, 179, 183, 193, 236, 238, 240, 249, 253, 258, 264, 267, 304, 309, 345, 348, 460, 464, 495, 499, 499, 504, 512, 514, 518, 525, 546, 573, 574, 583, 610, 624, 636, 636, 652, 658, 658, 683, 735, 741], "ζ = 1/2": [24, 45, 49, 63, 73, 77, 83, 89, 97, 108, 112, 122, 165, 173, 175, 176, 186, 192, 225, 226, 231, 239, 241, 241, 267, 270, 301, 305, 351, 357, 470, 472, 492, 497, 499, 501, 504, 513, 535, 541, 544, 549, 591, 592, 613, 615, 635, 636, 650, 652, 672, 675, 738, 740]}, "(ζ, ζ, 0)": {"ζ = 0": [0, 0, 0, 51, 51, 74, 74, 75, 88, 94, 98, 107, 109, 140, 173, 173, 186, 186, 229, 240, 246, 257, 259, 259, 263, 270, 308, 313, 313, 343, 458, 466, 466, 492, 492, 503, 503, 518, 536, 539, 539, 544, 570, 573, 628, 631, 638, 638, 655, 655, 664, 690, 734, 736], "ζ = 1/3*": [53, 53, 65, 65, 87, 87, 98, 102, 106, 106, 106, 107, 172, 172, 181, 182, 190, 190, 192, 192, 233, 233, 269, 269, 272, 277, 284, 284, 354, 361, 481, 481, 487, 488, 496, 502, 522, 523, 523, 538, 538, 545, 579, 579, 620, 620, 637, 637, 648, 652, 677, 677, 738, 738], "ζ = 1/2": [24, 45, 49, 63, 73, 77, 83, 89, 97, 108, 112, 122, 165, 173, 175, 176, 186, 192, 225, 226, 231, 239, 241, 241, 267, 270, 301, 305, 351, 357, 470, 472, 492, 497, 499, 501, 504, 513, 535, 541, 544, 549, 591, 592, 613, 615, 635, 636, 650, 652, 672, 675, 738, 740]}, "(0, 0, ζ)": {"ζ = 0": [0, 0, 0, 51, 51, 73, 73, 75, 88, 88, 103, 107, 140, 145, 173, 173, 186, 186, 233, 240, 246, 257, 257, 259, 259, 263, 308, 308, 313, 313, 458, 458, 466, 466, 492, 492, 503, 503, 536, 536, 539, 539, 570, 573, 631, 631, 638, 638, 655, 655, 664, 665, 734, 736], "ζ = 1/4*": [16, 16, 28, 45, 45, 70, 77, 77, 86, 86, 103, 105, 142, 145, 175, 175, 184, 184, 233, 237, 251, 257, 257, 259, 259, 262, 309, 309, 313, 313, 459, 459, 465, 465, 493, 493, 501, 501, 536, 536, 539, 539, 570, 572, 632, 632, 637, 637, 655, 655, 664, 665, 734, 735], "ζ = 1/2": [32, 32, 32, 32, 53, 53, 83, 83, 83, 83, 104, 104, 144, 144, 180, 180, 180, 180, 234, 234, 257, 257, 258, 258, 258, 258, 311, 311, 311, 311, 462, 462, 462, 462, 497, 497, 497, 497, 538, 538, 538, 538, 571, 571, 634, 634, 634, 634, 655, 655, 664, 664, 735, 735]}}, "density_of_states": {"bin_width_cm-1": 40, "percent_of_modes": [1, 10, 11, 2, 9, 5, 9, 4, 4, 0, 0, 4, 11, 6, 4, 7, 7, 0, 4]}, "mean_frequency_cm-1": 355, "mean_frequency_by_element_cm-1": {"Ba": 88, "Ta": 170, "Sb": 236, "O": 450}, "debye_temperature_of_the_mean_frequency_K": 680, "widest_gap_cm-1": 97, "branch_groups": [{"branches": 30, "range_cm-1": [0, 361], "kinetic_energy_percent": {"O": 45, "Ba": 20, "Ta": 19, "Sb": 17}}, {"branches": 22, "range_cm-1": [458, 690], "kinetic_energy_percent": {"O": 94}}, {"branches": 2, "range_cm-1": [734, 742], "kinetic_energy_percent": {"O": 98}}], "zero_point_energy_meV_per_atom": 65.9, "vibrational_free_energy_meV_per_atom": {"50 K": 65, "100 K": 63, "200 K": 51, "298 K": 32, "600 K": -62, "1000 K": -242}, "vibrational_entropy_J_per_K_mol_atoms": {"50 K": 2.6, "100 K": 7.1, "200 K": 15.2, "298 K": 22.0, "600 K": 36.9, "1000 K": 49.0}, "isochoric_heat_capacity_J_per_K_mol_atoms": {"50 K": 4.4, "100 K": 8.7, "200 K": 15.1, "298 K": 18.9, "600 K": 23.0, "1000 K": 24.2}, "isochoric_specific_heat_at_298_K_J_per_g_K": 0.318, "mean_on_site_force_constant_N_per_m": {"Ba": 78, "Ta": 511, "Sb": 594, "O": 224}, "rms_displacement_along_one_axis_at_298_K_Å": {"Ba": 0.104, "Ta": 0.083, "Sb": 0.076, "O": 0.1}, "rms_displacement_along_one_axis_at_0_K_Å": {"Ba": 0.04, "Ta": 0.031, "Sb": 0.032, "O": 0.058}, "rms_displacement_by_axis_at_298_K_Å": {"Ba": {"c": 0.083, "perpendicular to c": 0.113}, "Ta": {"c": 0.103, "perpendicular to c": 0.071}, "Sb": {"c": 0.086, "perpendicular to c": 0.071}, "O": {"c": 0.103, "perpendicular to c": 0.099}}}, "structure": {"cell": {"a": 5.363, "c": 11.422}, "sites": [["Ba", "2b", 0, 0, 0], ["Ta", "2c", "1/3", "2/3", 0.25], ["Sb", "2d", "2/3", "1/3", 0.25], ["O", "12i", -0.0006, 0.3917, 0.1524]], "relaxed_in": "r²SCAN", "starting_structure": "a calculated one from the Alexandria database"}, "ground_state": {"method": "r²SCAN", "program": "dft", "energy_above_hull_meV_per_atom": 42, "magnetic_order": "none"}, "notes_on_the_results": {"notes": ["The optical frequencies at Γ are without the shift of the longitudinal modes, which takes none above the highest.", "The zone's boundary is listed only where a wave doubles the cell. The softest mode there has 51% of its kinetic energy on Ba, 28% on Ta and 12% on O, and moves the atoms mostly perpendicular to c. Ba moves furthest."]}, "run_times": {"this_property": ["r²SCAN single point (18 atoms, 72 k-points): 17 s on 4 vCPUs (Intel Xeon).", "r²SCAN single point, 47 runs: from 6 s (18 atoms, 72 k-points) to 50 s (36 atoms, 36 k-points) on 16 vCPUs, summing to 18 min.", "r²SCAN DFPT permittivity and Born charges with their ground state (18 atoms, 48 k-points, further k-points of its own for the field's response): 19 s on 16 vCPUs (Intel Xeon).", "phonopy, phonon spectrum and thermal properties from given force constants (18 atoms): 10 s on 4 vCPUs (Intel Xeon).", "phonopy, phonon density of states from given force constants (18 atoms): 4 s on 4 vCPUs (Intel Xeon).", "phonopy, phonon dispersion from given force constants (18 atoms): 2 s on 4 vCPUs (Intel Xeon).", "Together these used 4.9 vCPU-hours."]}}